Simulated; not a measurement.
{"formula": "CsRbPdH2", "space_group": "R3m", "property": "Bader charges", "method": {"name": "r²SCAN+rVV10, with Bader's analysis of the density", "program": "our DFT code", "known_error": "In our tests on over 100 crystals, our DFT code's and VASP's mean charges of an element differed by 0.01 e in the median, and by about 0.3 e at most, in perchlorates, where our DFT code's match a calculation with all the electrons."}, "notes": ["A Bader charge is not an oxidation state: in a salt it's usually smaller, and in an alloy it also counts how the atoms share the space.", "Our own script averages the atoms' charges, and gives any maximum of the density on a bond between two like atoms of a non-metal or metalloid to those atoms.", "The remaining notes are on the crystal's structure and ground state.", "The gap in r²SCAN+rVV10 is typically 20 to 30% too narrow, by our tests."], "values": {"mean_charges_e": {"Cs": 0.72, "Rb": 0.78, "Pd": -0.55, "H": -0.47}, "mean_basin_volumes_Å3": {"Cs": 40.9, "Rb": 31.6, "Pd": 35.1, "H": 13.6}}, "structure": {"cell": {"a": 5.318, "c": 18.25}, "sites": [["Cs", "3a", 0, 0, 0], ["Rb", "3a", 0, 0, 0.4962], ["Pd", "3a", 0, 0, 0.7444], ["H", "3a", 0, 0, 0.6516], ["H", "3a", 0, 0, 0.8355]], "relaxed_in": "r²SCAN+rVV10", "starting_structure": "a calculated one from the Open Quantum Materials Database"}, "ground_state": {"method": "r²SCAN+rVV10", "program": "our DFT code", "energy_above_hull_meV_per_atom": 28, "magnetic_order": "none"}, "notes_on_the_results": {"notes": ["The basins leave out 9% of the cell, where the density is under 0.001 electrons per bohr³."]}, "run_times": {"this_property": ["Our DFT code, r²SCAN+rVV10 single point with Bader charges (5 atoms, 245 k-points): 9 s on 4 vCPUs (AMD EPYC)."]}}